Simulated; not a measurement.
{"formula": "ZrCuGa", "space_group": "P6_3/mmc", "property": "Bader charges", "method": {"name": "r²SCAN, with Bader's analysis of the density", "program": "our DFT code", "known_error": "In our tests on over 100 crystals, our DFT code's and VASP's mean charges of an element differed by 0.01 e in the median, and by about 0.3 e at most, in perchlorates, where our DFT code's match a calculation with all the electrons."}, "notes": ["A Bader charge is not an oxidation state: in a salt it's usually smaller, and in an alloy it also counts how the atoms share the space.", "Our own script averages the atoms' charges, and gives any maximum of the density on a bond between two like atoms of a non-metal or metalloid to those atoms.", "Electrons between the atoms, as in an electride, count as an atom's unless the density has a maximum there.", "The remaining notes are on the crystal's structure and ground state.", "A crystal with this formula and space group has been made, but this one began from another, predicted structure, and needn't have the same arrangement of atoms."], "values": {"mean_charges_e": {"Zr": 1.43, "Cu": -0.87, "Ga": -0.56}, "mean_basin_volumes_Å3": {"Zr": 14.3, "Cu": 16.3, "Ga": 18.0}}, "structure": {"cell": {"a": 4.461, "c": 5.637}, "sites": [["Zr", "2c", "1/3", "2/3", 0.25], ["Cu", "2d", "1/3", "2/3", 0.75], ["Ga", "2a", 0, 0, 0]], "relaxed_in": "r²SCAN", "starting_structure": "a calculated one from the Alexandria database"}, "ground_state": {"method": "r²SCAN", "program": "our DFT code", "energy_above_hull_meV_per_atom": 115, "magnetic_order": "none"}, "notes_on_the_results": {"notes": ["The remaining notes are on the crystal's structure and ground state.", "The crystal lies 115 meV per atom above another structure of this formula, one built by analogy with a form of ZrAuGa, in space group P-6m2."]}, "run_times": {"this_property": ["Our DFT code, r²SCAN single point with Bader charges (6 atoms, 1,089 k-points): 19 s on 4 vCPUs (Intel Xeon)."]}}